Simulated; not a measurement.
{"material": "P6₃/mmc WB₂(0001) on I4/mcm Zr₂Ni(110)", "family": "joints between two conductors", "design": {"substrate": "Zr2Ni", "film": "WB2", "fit": 1}, "method": "One abrupt interface between two stoichiometric slabs in vacuum, at 0 K, with the film strained to the substrate. Indices are on the axes of each space group's standard setting. Each crystal was relaxed beforehand in r²SCAN+rVV10 in VASP. The learned potential PET-MAD ranked its faces and endings, and with D3 chose the arrangement, and but for magnetic metals and some other magnets set the film's thinning and inner displacements and each slab's far face, which DFT holds as they are. r²SCAN+rVV10 in our DFT code (PAW, 480 eV, dipole correction) relaxed up to 6 Å on each side of the interface, and the same atoms of each slab alone, for up to three pairs of endings. The values are those of the pair with the highest work of separation less the cost of its two cuts, which is the potential's less what the bare slabs gain in DFT.", "check_against_measurements": {"summary": "The works were compared with published values for 30 pairs. The 6 pairs of solid elements, whose values rest on estimated surface energies, were 0.27 J/m² off (root mean square), but the 24 of a metal on a carbide, nitride or boride, mostly measured as liquid drops and then raised by 28% (the median by which the solid metals' calculated surface energies exceed their liquids' measured surface tensions), were 1.3 J/m² too high on average, and their differences hardly beat predicting none (1.15 against 1.26 J/m²). The work functions of 41 faces, nearly all of elements, were 0.31 eV off, and 0.11 eV too low on average. Works between other compounds, and the distance, are unchecked. About a fifth of the library was added after this comparison: most of its magnets, ordered alloys and semimetals, every crystal of over 24 atoms, and those with Pr, Nd or a noble gas.", "properties": {"work of separation": {"bar": "missed, with an error in a change of 1.18 J/m², against a bar of 0.45 and 1.44 for predicting no change", "least_change_taken_as_resolved": "1.45 J/m²"}, "contact potential": {"bar": "missed, with an error in a change of 0.41 eV, against a bar of 0.30 and 0.82 for predicting no change", "least_change_taken_as_resolved": "0.45 eV"}}}, "warnings": ["Nothing tests how far the two crystals would react in time, or whether this interface could be grown. Other faces, endings or oxygen contents can give very different values."], "substrate": {"formula": "Zr2Ni", "space_group": "I4/mcm", "lattice_lengths_A": [6.451, 6.451, 5.235], "face": "(110)", "cells_in_the_ending": 1, "outer_planes_before_relaxing": "Zr₂, Zr at 1.5 Å, Ni₂ at 2.3 Å", "on_the_relaxed_bare_face": "each element's outermost atom lies at a depth of 0.0 Å for Zr and 2.1 Å for Ni", "bare_work_function_eV": 3.49}, "film": {"formula": "WB2", "space_group": "P6_3/mmc", "lattice_lengths_A": [3.006, 3.006, 13.93], "face": "(0001)", "cells_in_the_ending": 1, "outer_planes_before_relaxing": "B₂, W at 1.6 Å", "on_the_relaxed_bare_face": "each element's outermost atom lies at a depth of 0.0 Å for B and 1.6 Å for W", "note": "The lattice lengths are the unstrained crystal's, and the bare levels the strained film's.", "bare_work_function_eV": 6.4}, "fit": "3 cells of WB₂(0001) on 1 of Zr₂Ni(110), with [01-10] along [001], in 23.9 Å² and 54 atoms; the film is strained by +1.2% and +0.5% in the plane and −0.3% along its normal", "values": {"work_of_separation_J_per_m2": 6.01, "shortest_distance_across_A": 2.44, "contact_potential_eV": 2.91}, "standard_errors": {}, "definitions": {"work_of_separation_J_per_m2": "The energy to part the interface into two relaxed slabs, with the film still strained.", "shortest_distance_across_A": "The shortest distance between an atom of the substrate and one of the film.", "contact_potential_eV": "The film's work function less the substrate's, on the bare faces that join."}, "search": ["the learned potential PET-MAD, with D3's dispersion, relaxed 32 placings of 4 pairs of endings, and has a work of separation of 6.27 J/m² for this one", "Zr₂Ni ends, before relaxing and in one cell of its face, in Zr₂, Zr at 1.5 Å, Ni₂ at 2.3 Å", "WB₂ ends, before relaxing and in one cell of its face, in B₂, W at 1.6 Å"], "other_endings": ["in the same DFT with WB₂ ending in W, B at 1.6 Å, B at 2.2 Å, which ranks 1.44 J/m² behind: contact potential +1.40 eV and work of separation 4.61 J/m², with a bare work function of 4.89 eV for WB₂ and W–Zr nearest across (its joined cell's furthest atom, of Zr, moved 0.30 Å)", "in the same DFT with Zr₂Ni ending in Zr, Ni₂ at 0.8 Å, Zr at 1.6 Å and WB₂ ending in W, B at 1.6 Å, B at 2.2 Å, which ranks 1.67 J/m² behind: contact potential +1.28 eV and work of separation 4.39 J/m², with a bare work function of 3.62 eV for Zr₂Ni, a bare work function of 4.89 eV for WB₂ and W–Ni nearest across (its joined cell's furthest atom, of Ni, moved 0.42 Å)"], "bonding": "shortest distance across 2.44 Å (B–Zr, the film's atom first); contacts within 1.17 times their covalent radii and 0.7 Å of both atoms' shortest: B–Zr 75.4 per nm² at 2.44–2.67 Å", "structure": {"cell_A": [[5.235, 0.0, 0.0], [2.618, 4.561, 0.0], [0.0, 0.0, 40.32]], "symbols": "Zr Ni Ni Zr Zr Zr Zr Ni Ni Zr Zr Zr Zr Ni Ni Zr Zr Zr W B B W B B W B B W B B W B B W B B W B B W B B W B B W B B W B B W B B", "substrate_atoms": 18, "positions_from_the_learned_potential_A": [[5.23, 2.28, 7.27], [1.31, 0.0, 7.91], [3.92, 0.0, 7.91], [2.62, 2.28, 8.75], [5.23, 3.77, 10.17], [5.23, 0.79, 10.17], [2.62, 2.28, 11.7], [3.93, 0.0, 12.49], [1.31, 0.0, 12.49], [5.24, 2.28, 13.27], [2.62, 3.78, 14.77], [2.61, 0.79, 14.77], [5.23, 2.28, 16.29], [1.3, 0.0, 16.96], [6.53, 4.55, 16.96], [2.59, 2.25, 18.91], [5.21, 3.77, 19.09], [5.21, 0.73, 19.09], [2.59, 2.25, 33.05], [6.95, 3.77, 31.56], [2.59, 2.25, 30.92], [6.95, 3.77, 29.32], [3.46, 3.77, 27.76], [2.59, 2.25, 27.76], [6.95, 3.77, 26.18], [2.59, 2.25, 24.62], [6.95, 3.77, 23.96], [2.59, 2.25, 22.41], [3.45, 3.76, 20.81], [6.95, 3.76, 20.82], [5.2, 0.73, 33.05], [4.34, 2.25, 31.56], [5.21, 0.73, 30.92], [4.33, 2.25, 29.32], [6.08, 2.25, 27.76], [5.21, 0.73, 27.76], [4.33, 2.25, 26.18], [5.2, 0.73, 24.62], [4.34, 2.25, 23.96], [5.21, 0.73, 22.4], [6.09, 2.25, 20.81], [4.32, 2.25, 20.82], [5.2, 3.77, 33.05], [1.72, 0.73, 31.56], [5.21, 3.77, 30.92], [1.72, 0.73, 29.32], [3.46, 0.73, 27.76], [5.21, 3.77, 27.76], [1.72, 0.73, 26.18], [5.21, 3.77, 24.62], [1.72, 0.72, 23.96], [5.21, 3.77, 22.4], [3.46, 0.74, 20.81], [1.72, 0.74, 20.82]], "relaxed_positions_A": [[5.23, 2.28, 7.27], [1.31, 0.0, 7.91], [3.92, 0.0, 7.91], [2.62, 2.28, 8.75], [5.23, 3.77, 10.17], [5.23, 0.79, 10.17], [2.62, 2.28, 11.7], [3.93, 0.0, 12.49], [1.31, 0.0, 12.49], [5.24, 2.28, 13.27], [2.61, 3.79, 14.74], [2.62, 0.78, 14.74], [5.22, 2.27, 16.29], [1.3, -0.01, 16.97], [6.54, 4.52, 16.97], [2.6, 2.25, 18.81], [5.21, 3.76, 19.13], [5.21, 0.73, 19.13], [2.6, 2.24, 33.1], [6.96, 3.76, 31.61], [2.6, 2.24, 30.97], [6.96, 3.76, 29.37], [3.47, 3.77, 27.81], [2.6, 2.24, 27.81], [6.96, 3.77, 26.23], [2.59, 2.25, 24.64], [6.96, 3.77, 24.0], [2.6, 2.25, 22.45], [3.46, 3.75, 20.82], [6.96, 3.76, 20.84], [5.21, 0.72, 33.1], [4.35, 2.24, 31.61], [5.22, 0.72, 30.97], [4.34, 2.24, 29.37], [6.09, 2.24, 27.81], [5.22, 0.72, 27.81], [4.34, 2.24, 26.23], [5.21, 0.73, 24.64], [4.35, 2.25, 24.0], [5.21, 0.73, 22.45], [6.1, 2.25, 20.83], [4.32, 2.25, 20.84], [5.21, 3.76, 33.1], [1.73, 0.72, 31.61], [5.22, 3.76, 30.97], [1.73, 0.72, 29.37], [3.47, 0.72, 27.81], [5.22, 3.77, 27.81], [1.73, 0.72, 26.23], [5.21, 3.77, 24.64], [1.72, 0.72, 24.0], [5.21, 3.77, 22.45], [3.46, 0.74, 20.82], [1.73, 0.74, 20.84]], "largest_force_eV_per_A": 0.034}, "run_times": ["structure search with the learned potential PET-MAD and D3 (54 atoms): 137 s on 16 vCPUs (AMD EPYC).", "r²SCAN+rVV10 relaxation of a slab in our DFT code, 7 runs (18 to 54 atoms): 33 to 170 s each on 16 vCPUs (AMD EPYC, Intel Xeon).", "r²SCAN+rVV10 single point of a slab in our DFT code, 7 runs (18 to 54 atoms): 23 to 90 s each on 16 vCPUs (AMD EPYC)."]}